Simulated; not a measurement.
{"formula": "LiAlTe2", "space_group": "I-42d", "property": "point defect", "of": {"defect": "Al on Li's site"}, "method": {"name": "r²SCAN+rVV10 supercell at one k-point, searched from several starting structures in PBEsol, corrected for its size, and set against HSE06's band edges", "program": "VASP 6.6.1, with our DFT code for the band edges and the permittivity, and pydefect 0.10.1 for the correction"}, "notes": ["Charges from +2 to −4 were calculated, in a supercell of 48 atoms whose images lie 11.6 Å apart. There, at one mean-value k-point, away from Γ, VASP relaxed 29 defect structures with PBEsol, and then, with r²SCAN+rVV10, the best at each charge that the defect held. A relaxation stops, often at its first step in the second functional, once it is predicted to gain under 4 meV more in the first or 8 meV in the second, and that gain is counted. One that runs out of steps may have up to 50 meV left. The size correction (after Kumagai and Oba) uses a static permittivity of 7.4 to 8.0 by axis.", "The remaining notes are on the crystal's structure and ground state.", "The gap in r²SCAN+rVV10 is typically 20 to 30% too narrow, by our tests.", "With spin–orbit coupling a gap in r²SCAN+rVV10 is usually too narrow, so it needn't be nearer the real one than the gap without."], "caution": "Some of these results are doubtful; see the notes after them.", "structure": {"cell": {"a": 6.35, "c": 11.766}, "sites": [["Li", "4a", 0, 0, 0], ["Al", "4b", 0, 0, 0.5], ["Te", "8d", 0.2669, 0.25, 0.125]], "relaxed_in": "r²SCAN+rVV10", "starting_structure": "a measured one from the Crystallography Open Database"}, "values": {"host_band_gap_eV": 3.08, "stable_charges": [2, 1, 0, -1, -2], "transition_levels": [{"charges": "+2/+1", "above_valence_band_eV": 1.75, "below_conduction_band_eV": 1.33}, {"charges": "+1/0", "above_valence_band_eV": 1.76, "below_conduction_band_eV": 1.32}, {"charges": "0/-1", "above_valence_band_eV": 2.86, "below_conduction_band_eV": 0.22}, {"charges": "-1/-2", "above_valence_band_eV": 3.04, "below_conduction_band_eV": 0.04}], "formation_energy_with_fermi_level_at_valence_band_top_eV": {"+2": -1.81, "+1": -0.06, "0": 1.7, "-1": 4.56, "-2": 7.6, "-3": 11.01, "-4": 14.69}, "formation_energy_with_fermi_level_in_mid_gap_eV": 1.27, "growth_for_these_energies": {"favours_the_defect": "most", "chemical_potentials_from_elements_at_0_K_eV": {"Al": 0.0, "Li": -1.54}, "in_equilibrium_with": ["elemental Al", "solid Al₇Te₁₀ from the Materials Project"]}, "opposite_growth": {"chemical_potentials_from_elements_at_0_K_eV": {"Al": -1.54, "Li": -1.77}, "in_equilibrium_with": ["elemental Te", "solid Li₂Te from the Materials Project"], "adds_to_formation_energy_eV": 1.31}, "unpaired_electrons": {"+2": 0, "+1": 1, "0": 0, "-1": 1, "-2": 0}, "capture_of_a_carrier": {"charge_before": 1, "captures": "hole", "zero_phonon_line_eV": 1.75, "relaxation_energy_eV": 0.54, "mean_phonon_energy_meV": 21, "huang_rhys_factor": 25.1, "classical_barrier_to_nonradiative_capture_eV": 0.68, "emission_peak_if_radiative_eV": 1.21, "emission_width_at_300_K_eV": 0.4}}, "ground_state": {"method": "r²SCAN+rVV10", "program": "our DFT code", "energy_above_hull_meV_per_atom": 0, "magnetic_order": "none"}, "notes_on_the_results": {"notes": ["Aligned by the mean electrostatic potential, HSE06's valence-band top lies 0.28 eV below r²SCAN+rVV10's, and its conduction-band bottom 0.15 eV above r²SCAN+rVV10's, whose gap is 2.66 eV with the supercell's settings. These values leave out spin–orbit coupling, which narrows the ground state's gap by 0.22 eV. Unless it is said below, a deep level stays put while those edges move, so its depth changes by that edge's shift.", "At a charge of +2, it has 4 Te at 2.68 Å, where Li had 4 Te at 2.75 Å. At a charge of +1, with one unpaired electron and 39% of the atoms' spin on one Al, it has 4 Te at 2.75 to 2.78 Å, where Li had 4 Te at 2.75 Å, and lies 0.3 Å off the site. At a charge of 0, it has 4 Te at 2.83 to 3.39 Å, 1 Li at 2.94 Å and 2 Al at 3.05 Å, where Li had 4 Te at 2.75 Å (of which 1 Te is now 4.52 Å away), and lies 2.0 Å off the site. At a charge of −1, with one unpaired electron and 61% of the atoms' spin on two Al and two Te, it has 1 Al at 2.60 Å, 3 Te at 2.73 to 2.93 Å and 1 Li at 3.10 Å, where Li had 4 Te at 2.75 Å (of which 1 Te is now 4.33 Å away), and lies 1.9 Å off the site. At a charge of −2, it has 2 Al at 2.64 to 2.85 Å and 2 Te at 2.86 to 3.08 Å, where Li had 4 Te at 2.75 Å (of which 2 Te are now 3.44 to 4.02 Å away), and lies 1.8 Å off the site, and one Te atom has moved 1.6 Å away from the defect's site.", "At a charge of +1 the defect can capture a hole from the valence-band top, which frees 1.75 eV. The atoms then move, by 7.2 amu^½ Å in mass-weighted distance, and give 0.54 eV to phonons, so the emission peaks at 1.21 eV. Of that relaxation, 0.08 eV is the correction for the cell's size, mostly for the ions' polarisation beyond it. The motion and its forces are only those within the cell. By the forces that set off that motion, the phonons' mean energy is 21 meV, and so the Huang–Rhys factor is 25. That makes the band 0.25 eV wide at half its height in the cold, and 0.40 eV at 300 K. The two states' parabolas cross 0.68 eV up, which is the classical barrier to capture without light. Any error in HSE06's gap passes into these energies. Stiff modes rule the phonons' mean energy, so the Huang–Rhys factor is a lower bound. In our tests in GaN, this method's emission peaks were 0.15 to 0.9 eV too low.", "At a charge of −4 at least one starting structure didn't settle, or rearranged the whole cell, and is left out. That near the conduction-band bottom, and at so high a charge, (−1/−2) may not lie in the gap at all, given the error of the correction for the cell's size.", "With the Fermi level less than 0.90 eV above the valence-band top its energy is below zero, so it would form until it had pushed the Fermi level back.", "At a charge of −3 and −4, where it isn't stable, the last carriers may be the band's own, which only so small a cell holds near the defect. The size correction reaches 2.4 eV, so the energy at a charge of −4 is less sure. The level (−1/−2) lies inside r²SCAN's own conduction band, and would leave the gap if it moved with that edge to HSE06's. The charges +1 and −1 are stable by 0.09 eV at most, which is within this method's error, so they may not all be stable. At a charge of 0 it has moved so far that it is really an interstitial beside a vacancy. This Al has its usual valence at a charge of +2, so at −2 the last electrons may be trapped on the host's atoms beside it. Only the nearest neighbours are listed, so longer bonds may be left out. HSE06 often makes so wide a gap too narrow, by a few tenths of an eV or, in the widest, by over 2 eV, so levels may lie further from one edge or both than is given, and one just inside the true gap may be missed. The edges' error also passes into the formation energies of charged states, and of those with a shallow or localised carrier."], "on_the_method": {"known_error": "This sort of defect wasn't checked systematically, but donors' levels deeper than 0.1 eV were 0.4 eV from measured ones on average, and anion vacancies' 0.6 eV; formation energies were 0.5 eV off for Schottky and Frenkel pairs, nearly all in halides, and a like calculation of neutral oxygen vacancies was 0.8 eV off."}}, "run_times": {"this_property": ["Our DFT code, r²SCAN single point, 2 runs (8 atoms): 8 s (36 k-points) and 10 s (200 k-points) on 4 vCPUs (AMD EPYC).", "Our DFT code, r²SCAN single point with band energies, 2 runs (8 atoms, 36 k-points): 7 s (bands at 10 k-points) and 14 s (bands at 49 k-points) on 4 vCPUs (AMD EPYC).", "Our DFT code, HSE06 single point with band energies (8 atoms, 75 k-points, bands at 4 k-points): 49 s on 16 vCPUs (AMD EPYC).", "Our DFT code, r²SCAN single point with band energies (8 atoms, 75 k-points, bands at 4 k-points): 7 s on 4 vCPUs (AMD EPYC).", "Our DFT code, r²SCAN DFPT Γ-point phonons, permittivity and Born charges with their ground state (8 atoms, 75 k-points, further k-points of its own for the field's response): 36 s on 16 vCPUs (AMD EPYC).", "pydefect, finite-size charge corrections, 32 runs: 2 to 3 s each on 4 vCPUs (AMD EPYC), summing to 80 s.", "Its runs, timed or not, include those on the perfect crystal, and any on an element, but not those behind its hull of competing phases."]}}